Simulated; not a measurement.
{"formula": "Ca3Pd7Cu2", "space_group": "R-3m", "property": "electric field gradients and quadrupole couplings", "method": {"name": "r²SCAN", "program": "our DFT code", "known_error": "In our tests on 74 crystals, 83 quadrupole couplings of various elements lay typically 10% from the measured ones, and within 25% four times in five, though small ones can be far off."}, "notes": ["The gradients are for atoms at rest. Vzz is the tensor's principal value of largest size. A coupling is the size of eQVzz/h, for the isotope's tabulated quadrupole moment Q (Stone, IAEA, INDC(NDS)-0833, 2021). A site's number counts its element's sites in the structure's order."], "caution": "Some of these results are doubtful; see the notes after them.", "values": {"sites": {"Ca1": {"Vzz_1e21_V_per_m2": 1.85, "asymmetry": 0.0, "isotope": "43Ca", "quadrupole_coupling_size_MHz": 1.82, "highest_NQR_line_MHz": 0.391}, "Ca2": {"Vzz_1e21_V_per_m2": 0.37, "asymmetry": 0.0, "isotope": "43Ca", "quadrupole_coupling_size_MHz": 0.366, "highest_NQR_line_MHz": 0.078}, "Pd1": {"Vzz_1e21_V_per_m2": -10.2, "asymmetry": 0.0, "isotope": "105Pd", "quadrupole_coupling_size_MHz": 162, "highest_NQR_line_MHz": 48.7}, "Pd2": {"Vzz_1e21_V_per_m2": -9.04, "asymmetry": 0.46, "isotope": "105Pd", "quadrupole_coupling_size_MHz": 144, "highest_NQR_line_MHz": 41.7}, "Cu": {"Vzz_1e21_V_per_m2": -4.53, "asymmetry": 0.0, "Vzz_axis": "along c", "isotope": "63Cu", "quadrupole_coupling_size_MHz": 24.1, "highest_NQR_line_MHz": 12.1}}}, "structure": {"cell": {"a": 5.381, "c": 25.535}, "sites": [["Ca", "3a", 0, 0, 0], ["Ca", "6c", 0, 0, 0.1397], ["Pd", "3b", 0, 0, 0.5], ["Pd", "18h", 0.1658, 0.8342, 0.2533], ["Cu", "6c", 0, 0, 0.3334]], "relaxed_in": "r²SCAN", "starting_structure": "a calculated one from the Alexandria database"}, "ground_state": {"method": "r²SCAN", "program": "our DFT code", "energy_above_hull_meV_per_atom": 10, "magnetic_order": "none"}, "notes_on_the_results": {"notes": ["By Löwdin's projections, Cu's d orbitals hold 9.78 electrons, and dxy + dx²−y² − (dxz + dyz)/2 − dz² is +0.04, with z along the axis of Vzz. These counts move charge from anions to cations, so they compare only between sites with like neighbours, and to about 0.03 electron. A positive imbalance makes Vzz more positive, but uneven p orbitals, which aren't counted, often outweigh it.", "The gradient at Pd1 and Pd2 is what is left of large parts that cancel. In our repeats of gradients over 0.3 × 10²¹ V/m² that passed our other checks, our DFT code's and VASP's sizes differed by over a quarter at 3 of 36 sites of Pd and 12 of 55 of Pt.", "At Ca1, Ca2, Pd1 and Pd2, a coarser mesh of k-points may change the gradient by up to a quarter, or by 0.04 × 10²¹ V/m² where it is small."]}, "run_times": {"this_property": ["Our DFT code, r²SCAN single point with electric field gradients (12 atoms, 864 k-points): 8 s on 16 vCPUs (AMD EPYC).", "Our DFT code, r²SCAN single point with electric field gradients (12 atoms, 500 k-points): 44 s on 4 vCPUs (Intel Xeon).", "Our DFT code, r²SCAN single point (12 atoms, 500 k-points): 34 s on 4 vCPUs (Intel Xeon).", "Together these used 7.3 vCPU-minutes."]}}